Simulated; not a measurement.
{"formula": "KBOF2", "space_group": "P2_1/c", "property": "doping limits", "method": {"name": "r²SCAN supercells of the charged native defects, at one k-point, corrected for their size, and set against HSE06's band edges", "program": "VASP 6.6.1, with our DFT code for the band edges and the permittivity, and pydefect 0.10.1 for the correction", "known_error": "Where two crystals' limits differed by 0.75 eV or more, the one with the lower value had reached the higher measured carrier density in 26 of 26 p-type pairs, mostly against three oxides, and 36 of 47 n-type ones, and in wide gaps the limits can be too hopeful by 0.7 eV or more."}, "notes": ["The limits are from vacancies of K, B, O and F; the vacancy of a whole B₃O₃F₆ ion; interstitial K, B, O and F; the antisites F on O, F on K, F on B, O on K, O on B, K on F, K on O, B on F, B on O and O on F. Of the sites of F, only three were calculated. Net charges are in brackets, with any spin. With its electrons paired, each is taken at its usual charges, or, if it has none, at growing charges of both signs, up to one that is too great for it, and beyond 4 only as far as its ions' full charges lead. Unpaired electrons are tried where one of those states has a level for them. A listed state needn't be the defect's stable one anywhere in the gap, and at a high charge may include carriers that the host traps beside it. No molecular ion was calculated as an interstitial. The supercell has 120 atoms, and its images lie 11.9 Å apart. There, at one mean-value k-point, away from Γ, VASP relaxed 235 defect structures with PBEsol, and then, with r²SCAN, each defect's best at each charge that it held. A relaxation stops, often at its first step in the second functional, once it is predicted to gain under 4 meV more in the first or 8 meV in the second, and that gain is counted. One that runs out of steps may have up to 50 meV left. The size correction (after Kumagai and Oba) uses a static permittivity of 4.8 to 5.6 by axis.", "A limit is the Fermi level at which the first of these native defects costs nothing, and says nothing of whether a dopant dissolves or is shallow. The growth may be as rich in F as the element is at 0 K, and isn't limited by the hot gas.", "The remaining notes are on the crystal's structure and ground state.", "The gap in r²SCAN is typically 20 to 30% too narrow, by our tests."], "caution": "Some of these results are doubtful; see the notes after them.", "values": {"host_band_gap_eV": 8.11, "p_type_limit_above_valence_band_eV": null, "n_type_limit_below_conduction_band_eV": 2.07, "growth_for_these_limits": "the best for each doping", "are_only_lower_bounds": true}, "structure": {"cell": {"a": 9.732, "b": 6.919, "c": 15.077, "beta": 128.7}, "sites": [["K", "4e", 0.1039, 0.0928, 0.431], ["K", "4e", 0.2852, 0.5664, 0.5823], ["K", "4e", 0.347, 0.7163, 0.8527], ["B", "4e", 0.0844, 0.1476, 0.1762], ["B", "4e", 0.2859, 0.1079, 0.6913], ["B", "4e", 0.346, 0.2332, 0.8654], ["O", "4e", 0.1414, 0.2386, 0.6256], ["O", "4e", 0.1999, 0.1392, 0.2967], ["O", "4e", 0.3576, 0.0828, 0.8062], ["F", "4e", 0.051, 0.549, 0.6313], ["F", "4e", 0.0896, 0.7152, 0.3665], ["F", "4e", 0.2292, 0.5818, 0.1357], ["F", "4e", 0.3431, 0.1514, 0.9531], ["F", "4e", 0.421, 0.1662, 0.6827], ["F", "4e", 0.4902, 0.6547, 0.0692]], "relaxed_in": "r²SCAN", "starting_structure": "a measured one from the Crystallography Open Database"}, "ground_state": {"method": "r²SCAN", "program": "our DFT code", "energy_above_hull_meV_per_atom": 0, "magnetic_order": "none"}, "notes_on_the_results": {"notes": ["Aligned by the mean electrostatic potential, HSE06's valence-band top lies 0.93 eV below r²SCAN's, and its conduction-band bottom 0.23 eV above r²SCAN's, whose gap is 6.96 eV with the supercell's settings. The chemical potentials are bounded by the crystal's competing phases, calculated in our DFT code with r²SCAN at 0 K, and by O₂ at 1000 K and 1 bar, with free energies from CODATA and the NIST-JANAF tables. Any lower form of its own formula is ignored.", "p-type limit: not settled, since a calculation gave no energy for interstitial F (+) and interstitial B (3+), which might pin first. The structures that did settle put it at 2.14 eV or more, counted from the valence-band top into the gap. With the Fermi level at that value, the F vacancy (+) costs nothing. This is with chemical potentials, counted from the elements at 0 K, of −3.37 eV for K, −4.83 eV for B, −1.10 eV for O and −2.83 eV for F, in equilibrium with O₂ gas at 1000 K and 1 bar, solid KBF₄ from the Materials Project and solid K₅B₁₉O₃₁ from the Materials Project.", "In that growth, with the Fermi level at the valence-band top, the formation energies, in the order in which the donors would pin it, are −2.14 eV for the F vacancy (+), −1.42 eV for F on O (+), −2.53 eV for K on F (2+), −3.50 eV for the B₃O₃F₆ vacancy (3+), −0.85 eV for interstitial K (+), −1.69 eV for the O vacancy (2+), −1.34 eV for K on O (3+), 0.37 eV for the B₃O₃F₆ vacancy (2+, spin 1/2), 1.29 eV for B on F (3+, spin 1/2), 1.39 eV for K on O (2+, spin 1/2), 1.42 eV for B on F (2+), 2.46 eV for B on O (3+), 1.71 eV for the O vacancy (+, spin 1/2), 2.49 eV for K on F (+, spin 1/2), 4.98 eV for B on O (2+, spin 1/2), 3.90 eV for K on O (+), 4.25 eV for O on K (+), 6.41 eV for O on B (+), 6.43 eV for B on F (+, spin 1/2) and 8.05 eV for B on O (+). For B on F (4+) there is only a rough estimate from PBEsol, by which it would pin the Fermi level later. Around the F vacancy (+), its nearest B (at first 1.47 Å away) moves about 0.45 Å outwards.", "n-type limit: 2.07 eV, counted from the conduction-band bottom into the gap. With the Fermi level there, the K vacancy (−) costs nothing. This is in the growth that favours n-type doping most, with chemical potentials, counted from the elements at 0 K, of −1.24 eV for K, −0.16 eV for B, −4.33 eV for O and −4.62 eV for F, in equilibrium with solid KF from the Materials Project, solid K₂B₄O₇ from the Materials Project and solid B₆O from the Materials Project.", "In that growth, with the Fermi level at the conduction-band bottom, the formation energies, in the order in which the acceptors would pin it, are −2.07 eV for the K vacancy (−), −1.70 eV for O on F (−), −2.00 eV for F on K (2−), −0.87 eV for interstitial F (−), −2.01 eV for the B vacancy (3−), −0.98 eV for interstitial O (2−), 0.43 eV for O on K (3−), 1.52 eV for F on B (3−, spin 1/2), 1.16 eV for O on K (2−, spin 1/2), 1.52 eV for the B vacancy (2−, spin 1/2), 0.77 eV for the F vacancy (−), 2.76 eV for B on O (3−), 2.10 eV for B on O (2−, spin 1/2), 3.55 eV for O on B (3−), 6.23 eV for B on F (4−), 3.39 eV for B on F (2−), 2.28 eV for interstitial O (−, spin 1/2), 2.56 eV for B on O (−, spin 1), 5.44 eV for F on B (2−), 2.82 eV for F on K (−, spin 1/2), 6.05 eV for O on B (2−, spin 1/2), 3.77 eV for B on F (−, spin 1/2), 4.49 eV for O on K (−), 5.44 eV for K on F (−, spin 1/2), 6.67 eV for K on O (−), 9.15 eV for O on B (−) and 9.54 eV for F on B (−, spin 1/2). Where a defect costs more at a greater charge, by these energies it never takes that charge with the Fermi level in the gap. For a lower form of F on K (2−), F on B (4−), a lower form of O on K (−), a lower form of O on K (3−), a lower form of O on B (3−), O on B (5−), a lower form of O on B (2−, spin 1/2), a lower form of B on F (4−), B on F (3−) and a lower form of B on O (3−) there is only a rough estimate from PBEsol, by which each would pin the Fermi level later. Around the K vacancy (−), its 3 nearest O (at first 2.73 to 3.02 Å away) move about 0.05 Å outwards, its 6 nearest F (at first 2.73 to 3.09 Å away) move about 0.1 Å outwards, and its 3 nearest B (at first 3.14 to 3.31 Å away) move about 0.05 Å outwards.", "HSE06 often falls short in a gap this wide. DD-RSH-CAM, a hybrid whose exact exchange follows the crystal's screening in r²SCAN, puts the band edges 12.0 eV apart, by our DFT code and without spin–orbit coupling. In oxides that is often 0.5 eV or more too wide. With its edges in place of HSE06's, the same defects would give an n-type limit of 3.20 eV. That can't be trusted across so large a difference, but the limits from HSE06 are probably too hopeful.", "F on K (2+), F on K (+), F on B (2+), F on B (+), O on K (3+), O on K (2+), O on B (3+), O on B (2+), K on F (4+), K on F (3+), B on O (5+) and B on O (4+) are left out, since each doesn't hold that charge here, and takes electrons from the valence band or from distant atoms. F on K (4−), F on K (3−), K on F (2−), K on O (3−) and K on O (2−) are left out, since each doesn't hold that charge here, and gives electrons to the conduction band or to distant atoms. Whether a defect holds a charge was tested only in PBEsol or r²SCAN, so a state that is left out might be held with the Fermi level between r²SCAN's band edge and HSE06's. One of the runs for each of F on K (2+), F on B (2+), O on K (+), O on K (3+), O on B (3+), K on F (4+), K on O (3+), B on F (4+), B on O (3+), B on O (5+) and O on K (3−) gave no usable energy, so a cheaper form may have been missed. A hole or an electron in a wide orbital that is made of a band's own states is taken to move with that band's edge from r²SCAN to HSE06. The formation energies above include that change, which is 0.23 eV for K on F (−, spin 1/2) and 0.45 eV for K on O (−)."]}, "run_times": {"this_property": ["Our DFT code, r²SCAN single point (60 atoms, 12 k-points): 32 s on 4 vCPUs (Intel Xeon Platinum 8375C).", "Our DFT code, HSE06 single point (60 atoms, 8 k-points): 3.5 min on 32 vCPUs (Intel Xeon).", "Our DFT code, r²SCAN single point with band energies (60 atoms, 45 k-points, bands at 4 k-points): 18 s on 16 vCPUs (Intel Xeon).", "Our DFT code, r²SCAN DFPT Γ-point phonons, permittivity and Born charges with their ground state (60 atoms, 12 k-points, further k-points of its own for the field's response): 9 s on one H100 GPU.", "pydefect, finite-size charge corrections, 254 runs: 2 to 4 s each on 4 vCPUs, summing to 11 min.", "Our DFT code, r²SCAN DFPT permittivity and Born charges with their ground state (60 atoms, 12 k-points, further k-points of its own for the field's response): 84 s on 16 vCPUs (Intel Xeon).", "Our DFT code, RPA@r²SCAN dielectric matrix at one q-point with its ground state (60 atoms, 2 k-points, 3,305 empty bands, 100 eV screening cutoff): 4.1 min on 16 vCPUs (AMD EPYC).", "Our DFT code, DD-RSH-CAM single point (60 atoms, 8 k-points): 3.6 min on 32 vCPUs (Intel Xeon).", "Its runs, timed or not, include those on the perfect crystal, and any on an element, but not those behind its hull of competing phases."]}}